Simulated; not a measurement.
{"formula": "SrNiAl4Si2", "space_group": "P4/mmm", "property": "plasma frequency and Fermi velocity", "method": {"name": "r²SCAN", "program": "The DFT code and BoltzTraP2 26.3.1", "known_error": "In our tests on 28 metals, its plasma frequencies missed the measured ones by 13% in the median and were mostly too high, most of all in the magnets Fe and FeSn, at 1.7 and 2.6 times the measured."}, "notes": ["BoltzTraP2 interpolated the bands from 864 irreducible k-points. The sums over the Fermi surface are at 300 K, without spin–orbit coupling. The plasma frequency is Drude's, unscreened. All electrons are taken to have one mean free path λ, which isn't calculated. Correlations that make electrons heavier are left out."], "values": {"plasma_frequency_eV": 3.5, "rms_fermi_velocity_1e5_m_per_s": 6.52, "resistivity_times_mean_free_path_1e-16_ohm_m2": 28.1, "lowest_plasma_frequency_eV": 3.09, "highest_plasma_frequency_eV": 3.69, "resistivity_times_mean_free_path_along_best_axis_1e-16_ohm_m2": 26.6, "resistivity_times_mean_free_path_along_worst_axis_1e-16_ohm_m2": 31.5}, "structure": {"cell": {"a": 4.17, "c": 8.121}, "sites": [["Sr", "1a", 0, 0, 0], ["Ni", "1b", 0, 0, 0.5], ["Al", "4i", 0, 0.5, 0.3387], ["Si", "2h", 0.5, 0.5, 0.1474]], "relaxed_in": "r²SCAN", "starting_structure": "a calculated one, made by putting other elements into a structure from the Materials Project or the Crystallography Open Database and relaxing it with the learned potential PET-OMat"}, "ground_state": {"method": "r²SCAN", "program": "dft", "energy_above_hull_meV_per_atom": 6, "magnetic_order": "none"}, "notes_on_the_results": {"notes": ["The plasma frequency is 3.69 eV in the ab plane and 3.09 along c, with a root mean square of 3.50. On their own k-mesh, these sums have 0.19 states per eV and atom at the Fermi level.", "The resistivity times λ is 26.6 × 10⁻¹⁶ Ω m² in the ab plane and 31.5 along c, with a harmonic mean of 28.1."]}, "run_times": {"this_property": ["r²SCAN single point with band energies, 2 runs (8 atoms, 294 k-points): 12 s (bands at 147 k-points) and 13 s (bands at 65 k-points) on 4 vCPUs (AMD EPYC).", "r²SCAN single point with band energies, 5 runs (8 atoms, 294 k-points): from 6 s (bands at 320 k-points) to 9 s (bands at 864 k-points) on 16 vCPUs (AMD EPYC), summing to 38 s.", "BoltzTraP2, band interpolation and Boltzmann transport, 4 runs (8 atoms, 5 bands): from 5 s (65 irreducible k-points) to 9 s (864 irreducible k-points) on 4 vCPUs (AMD EPYC), summing to 25 s.", "Together these used 13 vCPU-minutes."]}}